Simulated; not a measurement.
{"formula": "TiTeS", "space_group": "P2_1/m", "property": "Bader charges", "method": {"name": "r²SCAN+rVV10, with Bader's analysis of the density", "program": "our DFT code", "known_error": "In our tests on over 100 crystals, our DFT code's and VASP's mean charges of an element differed by 0.01 e in the median, and by about 0.3 e at most, in perchlorates, where our DFT code's match a calculation with all the electrons."}, "notes": ["A Bader charge is not an oxidation state: in a salt it's usually smaller, and in an alloy it also counts how the atoms share the space.", "Our own script averages the atoms' charges, and gives any maximum of the density on a bond between two like atoms of a non-metal or metalloid to those atoms.", "Electrons between the atoms, as in an electride, count as an atom's unless the density has a maximum there.", "The values leave out spin–orbit coupling."], "caution": "The crystal's structure or ground state is in some doubt; see the notes after the results.", "structure": {"cell": {"a": 6.245, "b": 3.563, "c": 6.603, "beta": 96.22}, "sites": [["Ti", "2e", 0.229, 0.25, 0.0037], ["Te", "2e", 0.6098, 0.25, 0.2674], ["S", "2e", 0.8894, 0.25, 0.7933]], "relaxed_in": "r²SCAN+rVV10", "starting_structure": "a calculated one from the Open Quantum Materials Database"}, "values": {"mean_charges_e": {"Ti": 1.66, "Te": -0.65, "S": -1.01}, "mean_basin_volumes_Å3": {"Ti": 9.8, "Te": 36.2, "S": 27.1}}, "ground_state": {"method": "r²SCAN+rVV10", "program": "our DFT code", "energy_above_hull_meV_per_atom": 31, "magnetic_order": "none"}, "notes_on_the_results": {"notes": ["The remaining notes are on the crystal's structure and ground state.", "Another structure of this formula, one from the Materials Project in space group P3m1, lies 15 meV per atom below the crystal."]}, "run_times": {"this_property": ["Our DFT code, r²SCAN+rVV10 single point with Bader charges (6 atoms, 600 k-points): 16 s on 16 vCPUs (Intel Xeon)."]}}